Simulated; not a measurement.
{"formula": "ScNbCu", "space_group": "P4/nmm", "property": "Bader charges", "method": {"name": "r²SCAN, with Bader's analysis of the density", "program": "our DFT code", "known_error": "In our tests on over 100 crystals, our DFT code's and VASP's mean charges of an element differed by 0.01 e in the median, and by about 0.3 e at most, in perchlorates, where our DFT code's match a calculation with all the electrons."}, "notes": ["A Bader charge is not an oxidation state: in a salt it's usually smaller, and in an alloy it also counts how the atoms share the space.", "Our own script averages the atoms' charges, and gives any maximum of the density on a bond between two like atoms of a non-metal or metalloid to those atoms.", "Electrons between the atoms, as in an electride, count as an atom's unless the density has a maximum there."], "values": {"mean_charges_e": {"Sc": 1.4, "Nb": -0.51, "Cu": -0.89}, "mean_basin_volumes_Å3": {"Sc": 11.7, "Nb": 21.8, "Cu": 18.8}}, "structure": {"origin_choice": 2, "cell": {"a": 3.374, "c": 9.194}, "sites": [["Sc", "2c", 0.25, 0.25, 0.2232], ["Nb", "2c", 0.25, 0.25, 0.5703], ["Cu", "2c", 0.25, 0.25, 0.9307]], "relaxed_in": "r²SCAN", "starting_structure": "a calculated one from the Alexandria database"}, "ground_state": {"method": "r²SCAN", "program": "our DFT code", "energy_above_hull_meV_per_atom": 118, "magnetic_order": "none"}, "run_times": {"this_property": ["Our DFT code, r²SCAN single point with Bader charges (6 atoms, 864 k-points): 13 s on 4 vCPUs (AMD EPYC)."]}}